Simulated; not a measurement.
{"film": "amorphous InGaZnO₄ (cooled at 3 K/ps)", "defect": "one H in an oxygen vacancy", "method": "Plane-wave PAW DFT in VASP 6.6.1, with the potentials In_d, Ga_d_GW, Zn, O and H, at 450 eV, in a periodic amorphous cell of about 72 metal atoms, made self-consistent at the one k-point (¼, ¼, ¼). Each run begins with a rough one in PBEsol, which in a charged cell gives a BRMIX warning, as it starts from neutral atoms. Every run is a single point at a structure that r²SCAN relaxed in our DFT code, in a cell that a learned potential had quenched. A defect's structure is a minimum from a search about one site. It needn't be the lowest there, nor its charge the stable one. The cell has one defect for about 100 O, and a uniform background cancels any charge. Its O are matched to the perfect film's by the least movement, which also names any vacant site, and a distance from the defect is from the nearest of that site and its H. r²SCAN and LAK are meta-GGAs, and HSE06 is a screened hybrid. A quadrupole coupling, as NMR sees it, is C_Q = eQV_zz/h, where V_zz is the largest principal value in size of the electric field gradient at the nucleus, with the atoms at rest and no spin. η is that tensor's asymmetry, from 0 to 1, and near 1 the sign of C_Q means little. Q is 2.85783 for ²H, −25.58 for ¹⁷O, 772 for ¹¹⁵In, 107 for ⁷¹Ga and 122 for ⁶⁷Zn, in mb (Pyykkö, Mol. Phys. 116, 1328, 2018), the last good to 8%. The cores are frozen, so their polarisation is left out. The atoms described are any H, any hydroxyl's O, the nearest metal to any H on metal and, where electrons are trapped, the nearby metal or pair of metals whose spheres gain most s electrons in r²SCAN. Beside an H, those must also match the metals that hold the electrons in our DFT code. If that leaves no O or no metal, the most changed one is added, which is that within 4 Å whose 1s level the defect moves most, up or down. In, Ga and Zn count as bonded to O within 2.65, 2.35 and 2.5 Å, and to H within 2.45, 2.2 and 2.25, and H to O within 1.3.", "film's_making": "The film is modelled by 8 cubic, periodic and stoichiometric cells of 168 atoms, with no surface and no hydrogen of their own. A learned potential cooled each from a melt, at 3 K/ps from 1,900 to 700 K, at no pressure. r²SCAN relaxed the cells to zero pressure, though a cube keeps a shear stress of about 1 GPa, and aged them: it put a vacancy (neutral, and +2) or a proton at each O, or a hydride beside each metal atom, relaxed, undid that and relaxed again, and kept any form that was over 0.04 eV lower with no O–O or metal–metal bond. A wider search can still find lower ones. A sputtered or ALD film isn't made so, and its structure may differ.", "known_errors": "Against PySCF's r²SCAN with all electrons in 11 small molecules, the gradients at In, Ga and Zn were on average 10 to 12% too small with the usual potentials, and 2 to 4% with semicore ones, which free the next s and p shells. With either they were about 4% too small at O, and 3% too large at H. In four cells of amorphous InGaZnO₄, semicore potentials raised In's by 10%, Ga's by 9% and Zn's by 4%. No value here is corrected for that. In five defects' cells with the usual potentials, a cutoff of 600 eV or four k-points moved an element's in r²SCAN by under 1% on average. No larger cell was tried, and no second code has repeated a film.", "lab_check": "Against seven measured couplings of Zn, Ga and O in crystalline oxides and hydroxides, r²SCAN's median miss was 20%, which misses our bar of 15%, LAK's 20% and HSE06's 18%. r²SCAN's were 20 to 26% too small at three Ga, 43% at the one Zn, and up to 17% too large at three O. With semicore potentials, which we tried afterwards, its median miss was 18%. We found none at In or H, or in a film.", "series": "Quadrupole couplings: single H atoms in oxygen vacancies in amorphous InGaZnO₄ (cooled at 3 K/ps)", "cell": {"name": "cell 5, site 127, from a later search", "atoms_with_no_defect": "In24 Ga24 Zn24 O96", "side_Å": 12.88, "film's_density_g/cm³": 5.88}, "charge": "−1", "hydrogen_is": "H on metal", "metals_about_the_vacant_site_in_the_perfect_film": "In2Zn", "atoms_within_4_Å_of_the_defect_or_described_below,_by_their_numbers_in_this_cell,_xyz_in_Å": "the vacant site: 1.73 0.71 0.39; H 167: 0.00 0.00 0.00; Zn 52: -0.33 1.40 0.62; Zn 50: -1.16 -0.61 -1.02; In 17: 2.15 -0.44 1.69; In 8: 2.60 -0.13 -1.11; O 123: 0.49 -1.30 -1.77; O 122: 0.37 -1.45 2.25; O 110: -2.33 1.39 0.46; O 157: -2.12 -1.79 0.44; O 103: -0.01 1.67 2.46; O 163: 2.03 1.54 -2.40; O 128: 2.66 1.31 3.14; O 133: 2.74 -2.09 0.24; O 89: -0.26 2.86 -0.85; Ga 25: -0.80 -2.64 1.40; O 114: 1.55 3.65 1.32; O 156: 4.32 2.58 0.93; Zn 58: -2.02 2.13 -1.45; Ga 28: 1.46 2.73 2.96; O 76: 4.79 0.28 -0.97; O 135: -2.91 -0.51 -1.80; In 0: -3.21 -0.32 1.41; O 125: -1.25 1.26 -3.10; In 13: 1.39 -3.15 -1.00; Zn 70: 0.38 2.41 -2.78; O 92: -0.11 -3.80 0.20; Ga 35: 3.36 4.07 1.21; Ga 24: 5.25 2.04 -0.57; O 102: 3.47 -1.31 3.26; Ga 44: 0.06 4.25 0.33", "about_this_form": ["In r²SCAN this form's highest filled level lies over the conduction edge or within 0.3 eV of it, so in a larger cell the band may take its electrons.", "Its H is bonded as at charge +1, and metals nearby trap the two further electrons. Except in Ga-rich films with no In, such forms nearly always lie over their site's form at +1 in HSE06, even with the Fermi level at the conduction edge."], "nuclei": [{"nucleus": "²H of atom 167", "is": "an H on metal", "neighbours_(and_how_many_O_each_metal_has)": "Zn at 1.56 Å (3 O), Zn at 1.65 Å (3 O); nearest O at 2.25 and 2.71 Å", "C_Q_MHz": {"r²SCAN": 0.071, "LAK": 0.073, "HSE06": 0.073}, "η": {"r²SCAN": 0.62, "LAK": 0.62, "HSE06": 0.61}}, {"nucleus": "¹⁷O of atom 123", "is": "the most changed O within 4 Å", "neighbours_(and_how_many_O_each_metal_has)": "Ga at 1.84 Å (4 O), Zn at 1.94 Å (3 O), In at 2.19 Å (5 O), In at 2.50 Å (5 O); H at 2.25 Å", "from_the_defect_Å": 2.25, "in_the_perfect_film": "Ga at 1.89 Å (4 O), Zn at 1.91 Å (4 O), In at 2.26 Å (5 O), In at 2.43 Å (6 O)", "moved_from_there_Å": 0.21, "in_the_perfect_film_in_r²SCAN": {"C_Q_MHz": 3.11, "η": 0.3}, "C_Q_MHz": {"r²SCAN": 2.13, "LAK": 1.99, "HSE06": 2.28}, "η": {"r²SCAN": 0.81, "LAK": 0.89, "HSE06": 0.77}}, {"nucleus": "⁶⁷Zn of atom 52", "is": "the nearest metal to an H on metal", "neighbours": "O at 1.89, 2.00 and 2.07 Å; H at 1.56 Å; nearest metal Zn at 2.71 Å", "from_the_defect_Å": 1.56, "in_the_perfect_film": "O at 1.87, 1.95, 1.96 and 2.12 Å; nearest metal Ga at 2.85 Å", "moved_from_there_Å": 0.35, "in_the_perfect_film_in_r²SCAN": {"C_Q_MHz": 28.8, "η": 0.75}, "C_Q_MHz": {"r²SCAN": -19.7, "LAK": -20.1, "HSE06": -20.6}, "η": {"r²SCAN": 0.92, "LAK": 0.92, "HSE06": 0.9}}, {"nucleus": "¹¹⁵In of atom 17", "is": "a metal with a share of the trapped electrons", "neighbours": "O at 2.12, 2.22, 2.27 and 2.33 Å; nearest metal In at 2.86 Å", "from_the_defect_Å": 1.78, "in_the_perfect_film": "O at 2.04, 2.07, 2.11, 2.21 and 2.28 Å; nearest metal Zn at 3.20 Å", "moved_from_there_Å": 0.27, "s_electrons_gained_in_r²SCAN": 0.13, "in_the_perfect_film_in_r²SCAN": {"C_Q_MHz": -224, "η": 0.77}, "C_Q_MHz": {"r²SCAN": -194, "LAK": -211, "HSE06": -215}, "η": {"r²SCAN": 0.64, "LAK": 0.58, "HSE06": 0.61}}, {"nucleus": "¹¹⁵In of atom 8", "is": "a metal with a share of the trapped electrons", "neighbours": "O at 2.17, 2.19, 2.23, 2.38 and 2.50 Å; nearest metal In at 2.86 Å", "from_the_defect_Å": 1.93, "in_the_perfect_film": "O at 2.04, 2.10, 2.15, 2.19, 2.35 and 2.43 Å; nearest metal In at 3.20 Å", "moved_from_there_Å": 0.16, "s_electrons_gained_in_r²SCAN": 0.1, "in_the_perfect_film_in_r²SCAN": {"C_Q_MHz": -288, "η": 0.34}, "C_Q_MHz": {"r²SCAN": -210, "LAK": -224, "HSE06": -229}, "η": {"r²SCAN": 0.47, "LAK": 0.44, "HSE06": 0.45}}], "other_atoms_within_4_Å": {"columns": "the atom (and its neighbours), its distance from the defect in Å, C_Q in MHz in the perfect film in r²SCAN, the same here in r²SCAN, LAK and HSE06, and η here in r²SCAN", "rows": ["Zn 50 (3 O and 1 H, was 4 O) 1.65 -24.4 -27.5 -28.0 -28.8 0.98", "O 122 (InGa2) 2.71 5.24 5.63 5.27 5.81 0.36", "O 110 (InZn3, was InZn4) 2.75 -2.10 2.09 2.00 2.21 0.81", "O 157 (InGaZn2) 2.81 2.45 2.61 2.45 2.78 0.74", "O 103 (InGaZn) 2.87 4.60 4.89 4.63 5.06 0.56", "O 163 (InGaZn) 2.93 5.48 5.66 5.21 5.87 0.16", "O 128 (In3Ga) 2.96 -2.04 -1.82 -1.78 -1.94 0.77", "O 133 (In4) 2.98 2.99 3.13 2.82 3.26 0.47", "O 89 (GaZn3) 3.00 -3.46 -3.03 -2.77 -3.22 0.79", "Ga 25 (4 O) 3.09 17.5 15.9 15.9 16.4 0.67", "O 114 (Ga3) 3.09 5.45 5.25 4.89 5.48 0.30", "O 156 (InGa2) 3.24 5.45 5.18 4.88 5.39 0.63", "Zn 58 (4 O) 3.27 -27.3 28.2 28.7 28.7 0.78", "Ga 28 (4 O) 3.28 -9.9 -10.9 -11.1 -11.4 0.85", "O 76 (In2Ga) 3.37 5.68 5.59 5.21 5.86 0.45", "O 135 (Zn4) 3.46 -1.68 -1.42 -1.42 -1.42 0.18", "In 0 (5 O) 3.53 276 273 270 288 0.37", "O 125 (InZn3) 3.58 -2.26 -2.29 -2.15 -2.44 0.57", "In 13 (5 O) 3.59 -72 -99 -98 -104 0.73", "Zn 70 (4 O) 3.70 -19.5 -20.0 -20.2 -20.8 0.71", "O 92 (InGaZn) 3.81 5.47 5.42 5.01 5.62 0.40", "Ga 35 (4 O) 3.83 -25.4 -26.1 -26.1 -27.4 0.76", "Ga 24 (4 O) 3.89 -10.0 -9.0 -9.0 -9.4 0.19", "O 102 (In2GaZn, was InGaZn) 3.91 3.47 2.63 2.49 2.72 0.68", "Ga 44 (4 O) 3.92 12.1 12.1 12.1 12.7 0.64"]}, "run_times": ["r²SCAN ground state, with core levels and field gradients, in VASP, 2 runs (168 atoms): 546 to 863 s each on 16 vCPUs (AMD EPYC, Intel Xeon).", "LAK ground state, with core levels and field gradients, in VASP (168 atoms): 899 s on 16 vCPUs (AMD EPYC).", "HSE06 ground state, with core levels and field gradients, in VASP (168 atoms): 2,902 s on 16 vCPUs (Intel Xeon)."]}